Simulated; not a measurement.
{"series": "The ions of CrOClₙ, in the gas", "what_changes": "the number of Cl ligands, n", "about": "These values are gathered from the members' own records, and the series may have further members that aren't given here. A pair of members is compared in the methods that have both. The methods disagree on it if two put it in opposite orders, each by more than any stated margin, and it's otherwise too close to tell if one is within that margin. Signs are counted likewise. A percentage is null where the mean size is within the margin. Agreement between methods doesn't show that they're right.", "quantities": [{"quantity": "the vertical ionisation energy, in eV", "methods_and_checks": ["Single points in PySCF, in a triple-zeta basis with diffuse functions (quadruple zeta for CCSD(T)), on ωB97X-D3(BJ) structures, with a shared spin–orbit shift and, unless the value is vertical, zero-point energy. A member may never have been made. The check that follows covers only the members that are marked as within it. On 24 measured vertical ionisation energies of transition metals' compounds (d⁰ and d¹⁰ halides and oxides, metallocenes and two carbonyls), ωB97M-V is off by a mean of 0.22 eV (2.3%), which passes the limit of 5% that was set beforehand, as do its trends."], "members": [{"member": "CrO", "note": "In the reference determinant of CCSD(T), CrO⁺ at the neutral's structure is a mixture of spins (⟨S²⟩ is 4.36, against 3.75 for a pure quartet), which makes CCSD(T) and B2GP-PLYP-D3(BJ) less sure. In the reference determinant of B2GP-PLYP-D3(BJ), CrO is a mixture of spins (⟨S²⟩ is 6.56, against 6.00 for a pure quintet), which makes B2GP-PLYP-D3(BJ) less sure.", "ωB97M-V": 8.04, "PBE0-D3(BJ)": 8.24, "r²SCAN-D4": 8.43, "B2GP-PLYP-D3(BJ)": 8.27, "CCSD(T)": 8.14}, {"member": "CrOCl", "note": "In ωB97M-V, CrOCl⁺ at the neutral's structure is a mixture of spins (⟨S²⟩ is 2.22, against 2.00 for a pure triplet), and no energy is corrected for that. In the reference determinant of B2GP-PLYP-D3(BJ), CrOCl is a mixture of spins (⟨S²⟩ is 4.22, against 3.75 for a pure quartet), which makes B2GP-PLYP-D3(BJ) less sure.", "ωB97M-V": 9.52, "PBE0-D3(BJ)": 9.47, "r²SCAN-D4": 9.29, "B2GP-PLYP-D3(BJ)": 9.83, "CCSD(T)": 9.43}, {"member": "CrOCl2", "note": "In ωB97M-V, CrOCl2⁺ at the neutral's structure is a mixture of spins (⟨S²⟩ is 1.06, against 0.75 for a pure doublet), and no energy is corrected for that. In the reference determinant of B2GP-PLYP-D3(BJ), CrOCl2 is a mixture of spins (⟨S²⟩ is 2.37, against 2.00 for a pure triplet), which makes B2GP-PLYP-D3(BJ) less sure.", "ωB97M-V": 10.96, "PBE0-D3(BJ)": 10.72, "r²SCAN-D4": 10.19, "B2GP-PLYP-D3(BJ)": 11.36, "CCSD(T)": 10.79}, {"member": "CrOCl3", "note": "ωB97M-V is 0.80 eV from CCSD(T) for this value, so the main value is unsure. CCSD(T) is unsure, since its triples move it by 1.18 eV for this value. Its own record has more doubts.", "ωB97M-V": 10.63, "PBE0-D3(BJ)": 10.36, "r²SCAN-D4": 9.76, "B2GP-PLYP-D3(BJ)": 7.36, "CCSD(T)": 9.83}, {"member": "CrOCl4", "note": "In ωB97M-V, CrOCl4⁺ at the neutral's structure is a mixture of spins (⟨S²⟩ is 1.74, against 0.75 for a pure doublet), and no energy is corrected for that. In ωB97M-V, CrOCl4 is a mixture of spins (⟨S²⟩ is 1.04, against 0.00 for a pure singlet), and no energy is corrected for that.", "ωB97M-V": 10.85, "PBE0-D3(BJ)": 10.58, "r²SCAN-D4": 10.36, "B2GP-PLYP-D3(BJ)": 11.22, "CCSD(T)": 10.78}], "agreement": {"margin": 0.05, "all methods": {"on_each_member's_sign": {"agree": 5, "disagree": 0}, "on_each_pair's_order": {"agree": 7, "disagree": 3}}, "PBE0-D3(BJ) against ωB97M-V": {"on_each_member's_sign": {"agree": 5, "disagree": 0}, "on_each_pair's_order": {"agree": 10, "disagree": 0}, "mean_difference": -0.126, "mean_absolute_difference_as_percent_of_the_mean_size": 2.1, "mean_absolute_difference_in_changes_between_members_as_percent_of_their_mean_size": 16.2}, "r²SCAN-D4 against ωB97M-V": {"on_each_member's_sign": {"agree": 5, "disagree": 0}, "on_each_pair's_order": {"agree": 9, "disagree": 1}, "mean_difference": -0.394, "mean_absolute_difference_as_percent_of_the_mean_size": 5.5, "mean_absolute_difference_in_changes_between_members_as_percent_of_their_mean_size": 42.7}, "B2GP-PLYP-D3(BJ) against ωB97M-V": {"on_each_member's_sign": {"agree": 5, "disagree": 0}, "on_each_pair's_order": {"agree": 8, "disagree": 2}, "mean_difference": -0.392, "mean_absolute_difference_as_percent_of_the_mean_size": 9.2, "mean_absolute_difference_in_changes_between_members_as_percent_of_their_mean_size": 104.3}, "CCSD(T) against ωB97M-V": {"on_each_member's_sign": {"agree": 5, "disagree": 0}, "on_each_pair's_order": {"agree": 9, "disagree": 0, "too_close_to_tell": 1}, "mean_difference": -0.206, "mean_absolute_difference_as_percent_of_the_mean_size": 2.5, "mean_absolute_difference_in_changes_between_members_as_percent_of_their_mean_size": 26.5}}}, {"quantity": "the adiabatic ionisation energy, in eV", "methods_and_checks": ["Single points in PySCF, in a triple-zeta basis with diffuse functions (quadruple zeta for CCSD(T)), on ωB97X-D3(BJ) structures, with a shared spin–orbit shift and, unless the value is vertical, zero-point energy. A member may never have been made. Each ion has the lowest form that any start reached. Other isomers weren't searched for, and may lie lower. The check that follows covers only the members that are marked as within it. On 23 measured adiabatic ionisation energies of transition metals' compounds (small oxides, carbonyls, Cp compounds and three monofluorides), ωB97M-V is off by a mean of 0.22 eV (2.9%), which passes the limit of 5% that was set beforehand, as do its trends."], "members": [{"member": "CrO", "note": "It's within the check. In the reference determinant of B2GP-PLYP-D3(BJ), CrO is a mixture of spins (⟨S²⟩ is 6.56, against 6.00 for a pure quintet), which makes B2GP-PLYP-D3(BJ) less sure. In the reference determinant of CCSD(T), CrO⁺ is a mixture of spins (⟨S²⟩ is 4.21, against 3.75 for a pure quartet), which makes CCSD(T) and B2GP-PLYP-D3(BJ) less sure.", "ωB97M-V": 8.01, "PBE0-D3(BJ)": 8.23, "r²SCAN-D4": 8.42, "B2GP-PLYP-D3(BJ)": 8.23, "CCSD(T)": 8.12}, {"member": "CrOCl", "note": "The methods disagree on the spin of CrOCl⁺: the singlet is lower in B2GP-PLYP-D3(BJ), by up to 0.48 eV. The relaxed CrOCl⁺ is taken as the triplet in every method. In the reference determinant of B2GP-PLYP-D3(BJ), CrOCl is a mixture of spins (⟨S²⟩ is 4.22, against 3.75 for a pure quartet), which makes B2GP-PLYP-D3(BJ) less sure. Its own record has more doubts.", "ωB97M-V": 9.29, "PBE0-D3(BJ)": 9.28, "r²SCAN-D4": 9.16, "B2GP-PLYP-D3(BJ)": 9.14, "CCSD(T)": 9.16}, {"member": "CrOCl2", "note": "CCSD(T) is unsure, since its triples move it by 0.67 eV for this value. In the reference determinant of B2GP-PLYP-D3(BJ), CrOCl2 is a mixture of spins (⟨S²⟩ is 2.37, against 2.00 for a pure triplet), which makes B2GP-PLYP-D3(BJ) less sure. Its own record has more doubts.", "ωB97M-V": 10.71, "PBE0-D3(BJ)": 10.55, "r²SCAN-D4": 10.04, "B2GP-PLYP-D3(BJ)": 10.78, "CCSD(T)": 10.39}, {"member": "CrOCl3", "note": "ωB97M-V is 0.64 eV from CCSD(T) for this value, so the main value is unsure. CCSD(T) is unsure, since its triples move it by 0.95 eV for this value. Its own record has more doubts.", "ωB97M-V": 10.34, "PBE0-D3(BJ)": 10.11, "r²SCAN-D4": 9.61, "B2GP-PLYP-D3(BJ)": 7.42, "CCSD(T)": 9.7}, {"member": "CrOCl4", "note": "CrOCl4⁺ has 1 new Cl–Cl contact at a bonding distance (1.98 Å). So this value isn't comparable with an intact ion's. The double hybrid lies 0.70 eV outside the other functionals' range for this value. Either side may be wrong, as where one determinant describes a species badly. In ωB97M-V, CrOCl4 is a mixture of spins (⟨S²⟩ is 1.04, against 0.00 for a pure singlet), and no energy is corrected for that. Its own record has more doubts.", "ωB97M-V": 9.41, "PBE0-D3(BJ)": 9.52, "r²SCAN-D4": 9.62, "B2GP-PLYP-D3(BJ)": 10.32, "CCSD(T)": 9.49}], "agreement": {"margin": 0.05, "all methods": {"on_each_member's_sign": {"agree": 5, "disagree": 0}, "on_each_pair's_order": {"agree": 7, "disagree": 3}}, "PBE0-D3(BJ) against ωB97M-V": {"on_each_member's_sign": {"agree": 5, "disagree": 0}, "on_each_pair's_order": {"agree": 10, "disagree": 0}, "mean_difference": -0.014, "mean_absolute_difference_as_percent_of_the_mean_size": 1.5, "mean_absolute_difference_in_changes_between_members_as_percent_of_their_mean_size": 18.1}, "r²SCAN-D4 against ωB97M-V": {"on_each_member's_sign": {"agree": 5, "disagree": 0}, "on_each_pair's_order": {"agree": 9, "disagree": 0, "too_close_to_tell": 1}, "mean_difference": -0.182, "mean_absolute_difference_as_percent_of_the_mean_size": 4.5, "mean_absolute_difference_in_changes_between_members_as_percent_of_their_mean_size": 49.0}, "B2GP-PLYP-D3(BJ) against ωB97M-V": {"on_each_member's_sign": {"agree": 5, "disagree": 0}, "on_each_pair's_order": {"agree": 7, "disagree": 3}, "mean_difference": -0.374, "mean_absolute_difference_as_percent_of_the_mean_size": 8.9, "mean_absolute_difference_in_changes_between_members_as_percent_of_their_mean_size": 124.5}, "CCSD(T) against ωB97M-V": {"on_each_member's_sign": {"agree": 5, "disagree": 0}, "on_each_pair's_order": {"agree": 10, "disagree": 0}, "mean_difference": -0.18, "mean_absolute_difference_as_percent_of_the_mean_size": 2.7, "mean_absolute_difference_in_changes_between_members_as_percent_of_their_mean_size": 29.5}}}, {"quantity": "the adiabatic electron affinity, in eV", "methods_and_checks": ["Single points in PySCF, in a triple-zeta basis with diffuse functions (quadruple zeta for CCSD(T)), on ωB97X-D3(BJ) structures, with a shared spin–orbit shift and, unless the value is vertical, zero-point energy. A member may never have been made. Each ion has the lowest form that any start reached. Other isomers weren't searched for, and may lie lower. The check that follows covers only the members that are marked as within it. On 36 measured adiabatic electron affinities of transition metals' compounds (mostly oxides and carbonyls, with only two halides), ωB97M-V is off by a mean of 0.20 eV (9.8%), which passes the limit of 12% that was set beforehand, as do its trends."], "members": [{"member": "CrO", "note": "It's within the check. The methods disagree on the spin of CrO⁻: the quartet is lower in ωB97M-V, by up to 0.02 eV. The relaxed CrO⁻ is taken as the sextet in every method. In the reference determinant of B2GP-PLYP-D3(BJ), CrO is a mixture of spins (⟨S²⟩ is 6.56, against 6.00 for a pure quintet), which makes B2GP-PLYP-D3(BJ) less sure.", "ωB97M-V": 1.17, "PBE0-D3(BJ)": 1.16, "r²SCAN-D4": 1.25, "B2GP-PLYP-D3(BJ)": 1.48, "CCSD(T)": 1.15}, {"member": "CrOCl", "note": "In the reference determinant of B2GP-PLYP-D3(BJ), CrOCl is a mixture of spins (⟨S²⟩ is 4.22, against 3.75 for a pure quartet), which makes B2GP-PLYP-D3(BJ) less sure.", "ωB97M-V": 1.95, "PBE0-D3(BJ)": 1.93, "r²SCAN-D4": 1.84, "B2GP-PLYP-D3(BJ)": 2.18, "CCSD(T)": 1.8}, {"member": "CrOCl2", "note": "In the reference determinant of B2GP-PLYP-D3(BJ), CrOCl2 is a mixture of spins (⟨S²⟩ is 2.37, against 2.00 for a pure triplet), which makes B2GP-PLYP-D3(BJ) less sure.", "ωB97M-V": 3.06, "PBE0-D3(BJ)": 2.91, "r²SCAN-D4": 2.6, "B2GP-PLYP-D3(BJ)": 2.88, "CCSD(T)": 2.77}, {"member": "CrOCl3", "note": "ωB97M-V is 0.42 eV from CCSD(T) for this value, so the main value is unsure. CCSD(T) is unsure, since its triples move it by 0.76 eV for this value. Its own record has more doubts.", "ωB97M-V": 4.62, "PBE0-D3(BJ)": 4.36, "r²SCAN-D4": 3.89, "B2GP-PLYP-D3(BJ)": 4.89, "CCSD(T)": 4.2}, {"member": "CrOCl4", "note": "In ωB97M-V, CrOCl4 is a mixture of spins (⟨S²⟩ is 1.04, against 0.00 for a pure singlet), and no energy is corrected for that. In the reference determinant of B2GP-PLYP-D3(BJ), CrOCl4⁻ is a mixture of spins (⟨S²⟩ is 1.19, against 0.75 for a pure doublet), which makes B2GP-PLYP-D3(BJ) less sure.", "ωB97M-V": 5.29, "PBE0-D3(BJ)": 5.08, "r²SCAN-D4": 5.01, "B2GP-PLYP-D3(BJ)": 5.18, "CCSD(T)": 5.32}], "agreement": {"margin": 0.05, "all methods": {"on_each_member's_sign": {"agree": 5, "disagree": 0}, "on_each_pair's_order": {"agree": 10, "disagree": 0}}, "PBE0-D3(BJ) against ωB97M-V": {"on_each_member's_sign": {"agree": 5, "disagree": 0}, "on_each_pair's_order": {"agree": 10, "disagree": 0}, "mean_difference": -0.13, "mean_absolute_difference_as_percent_of_the_mean_size": 4.0, "mean_absolute_difference_in_changes_between_members_as_percent_of_their_mean_size": 6.3}, "r²SCAN-D4 against ωB97M-V": {"on_each_member's_sign": {"agree": 5, "disagree": 0}, "on_each_pair's_order": {"agree": 10, "disagree": 0}, "mean_difference": -0.3, "mean_absolute_difference_as_percent_of_the_mean_size": 10.3, "mean_absolute_difference_in_changes_between_members_as_percent_of_their_mean_size": 18.1}, "B2GP-PLYP-D3(BJ) against ωB97M-V": {"on_each_member's_sign": {"agree": 5, "disagree": 0}, "on_each_pair's_order": {"agree": 10, "disagree": 0}, "mean_difference": 0.104, "mean_absolute_difference_as_percent_of_the_mean_size": 6.8, "mean_absolute_difference_in_changes_between_members_as_percent_of_their_mean_size": 12.5}, "CCSD(T) against ωB97M-V": {"on_each_member's_sign": {"agree": 5, "disagree": 0}, "on_each_pair's_order": {"agree": 10, "disagree": 0}, "mean_difference": -0.17, "mean_absolute_difference_as_percent_of_the_mean_size": 5.7, "mean_absolute_difference_in_changes_between_members_as_percent_of_their_mean_size": 10.7}}}, {"quantity": "the peak of the total cross section for ionisation by electrons, in Å²", "methods_and_checks": ["The binary-encounter-Bethe (BEB) model, on PySCF's Hartree–Fock orbitals with its threshold moved to DFT's ionisation energy, or on G₀W₀'s levels from ωB97X-D3(BJ). Both have core potentials beyond Ne. On 1 measured peak cross section of a transition metal's compound, BEB on Hartree–Fock's levels is off by 0.30 Å² (2.0%), but that is too few to judge."], "members": [{"member": "CrO", "note": "In the reference determinant of B2GP-PLYP-D3(BJ), CrO is a mixture of spins (⟨S²⟩ is 6.56, against 6.00 for a pure quintet), which makes B2GP-PLYP-D3(BJ) less sure.", "BEB on Hartree–Fock's levels": 4.78, "BEB on G₀W₀'s levels": 6.2}, {"member": "CrOCl", "note": "In the reference determinant of B2GP-PLYP-D3(BJ), CrOCl is a mixture of spins (⟨S²⟩ is 4.22, against 3.75 for a pure quartet), which makes B2GP-PLYP-D3(BJ) less sure.", "BEB on Hartree–Fock's levels": 7.41, "BEB on G₀W₀'s levels": 8.36}, {"member": "CrOCl2", "note": "In the reference determinant of B2GP-PLYP-D3(BJ), CrOCl2 is a mixture of spins (⟨S²⟩ is 2.37, against 2.00 for a pure triplet), which makes B2GP-PLYP-D3(BJ) less sure.", "BEB on Hartree–Fock's levels": 9.85, "BEB on G₀W₀'s levels": 11.2}, {"member": "CrOCl3", "note": "In the reference determinant of B2GP-PLYP-D3(BJ), CrOCl3 is a mixture of spins (⟨S²⟩ is 1.31, against 0.75 for a pure doublet), which makes B2GP-PLYP-D3(BJ) less sure.", "BEB on Hartree–Fock's levels": 12.5, "BEB on G₀W₀'s levels": 14.4}, {"member": "CrOCl4", "note": "In ωB97M-V, CrOCl4 is a mixture of spins (⟨S²⟩ is 1.04, against 0.00 for a pure singlet), and no energy is corrected for that.", "BEB on Hartree–Fock's levels": 15.3, "BEB on G₀W₀'s levels": 18.0}], "agreement": {"BEB on G₀W₀'s levels against BEB on Hartree–Fock's levels": {"on_each_member's_sign": {"agree": 5, "disagree": 0}, "on_each_pair's_order": {"agree": 10, "disagree": 0}, "mean_difference": 1.66, "mean_absolute_difference_as_percent_of_the_mean_size": 16.7, "mean_absolute_difference_in_changes_between_members_as_percent_of_their_mean_size": 15.5}}}, {"quantity": "the mean static electronic polarisability, in Å³", "methods_and_checks": ["ωB97M-V without its VV10 term, in PySCF, with all electrons in x2c-TZVPPall and diffuse functions. The polarisability is the electronic part alone, from the dipole in small static fields. The check that follows covers only the members that are marked as within it. On 16 measured polarisabilities (of hydrides, halides, three metallocenes and OsO4), ωB97M-V is off by a mean of 0.31 Å³ (3.6%), which passes the limit of 6% that was set beforehand, as do its trends."], "members": [{"member": "CrO", "note": "In the reference determinant of B2GP-PLYP-D3(BJ), CrO is a mixture of spins (⟨S²⟩ is 6.56, against 6.00 for a pure quintet), which makes B2GP-PLYP-D3(BJ) less sure.", "ωB97M-V": 9.57}, {"member": "CrOCl", "note": "In the reference determinant of B2GP-PLYP-D3(BJ), CrOCl is a mixture of spins (⟨S²⟩ is 4.22, against 3.75 for a pure quartet), which makes B2GP-PLYP-D3(BJ) less sure.", "ωB97M-V": 7.57}, {"member": "CrOCl2", "note": "In the reference determinant of B2GP-PLYP-D3(BJ), CrOCl2 is a mixture of spins (⟨S²⟩ is 2.37, against 2.00 for a pure triplet), which makes B2GP-PLYP-D3(BJ) less sure.", "ωB97M-V": 9.45}, {"member": "CrOCl3", "note": "In the reference determinant of B2GP-PLYP-D3(BJ), CrOCl3 is a mixture of spins (⟨S²⟩ is 1.31, against 0.75 for a pure doublet), which makes B2GP-PLYP-D3(BJ) less sure.", "ωB97M-V": 12.4}, {"member": "CrOCl4", "note": "In ωB97M-V, CrOCl4 is a mixture of spins (⟨S²⟩ is 1.04, against 0.00 for a pure singlet), and no energy is corrected for that.", "ωB97M-V": 15.2}]}]}